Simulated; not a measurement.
{"formula": "MgCoBO4", "space_group": "Pnma", "property": "point defect", "of": {"defect": "O vacancy", "site": ["O", "4c", 0.0532, 0.25, 0.7426]}, "method": {"name": "HSE06 supercell at one k-point, with the atoms held where r²SCAN left them after a search in PBEsol, and corrected for its size, with a higher spin's energy counted from its closed shell's by a second code", "program": "VASP 6.6.1, with our DFT code for the band gap and the permittivities, our DFT code for the energy of a higher spin against its closed shell, and pydefect 0.10.1 for the correction", "known_error": "Seven anion vacancies' levels were 0.5 eV from measured ones on average. None of those checks against measurement had a state whose energy was counted from its closed shell's by a second code, as one is here."}, "notes": ["HSE06 may make the gap of a non-magnetic compound of Co far too wide, as it does pyrite's by over 1 eV, so levels may lie nearer one edge or both than is given.", "The remaining notes are on the crystal's structure and ground state.", "The gap in r²SCAN is typically 20 to 30% too narrow, by our tests."], "caution": "Some of these results are doubtful; see the notes after them.", "structure": {"cell": {"a": 9.837, "b": 5.682, "c": 4.319}, "sites": [["Mg", "4c", 0.2264, 0.25, 0.4898], ["Co", "4a", 0, 0, 0], ["B", "4c", 0.414, 0.25, 0.9151], ["O", "4c", 0.0532, 0.25, 0.7426], ["O", "4c", 0.4173, 0.25, 0.2526], ["O", "8d", 0.1501, 0.5398, 0.2782]], "relaxed_in": "r²SCAN", "starting_structure": "a guess, made by putting other elements into another crystal's structure, and relaxing or resizing it with learned potentials"}, "values": {"host_band_gap_eV": 4.4, "stable_charges": [2, 1, 0], "further_charges_may_be_stable": true, "transition_levels": [{"charges": "+2/+1", "above_valence_band_eV": 1.16, "below_conduction_band_eV": 3.25}, {"charges": "+1/0", "above_valence_band_eV": 2.62, "below_conduction_band_eV": 1.79}]}, "ground_state": {"method": "r²SCAN", "program": "our DFT code", "energy_above_hull_meV_per_atom": 0, "magnetic_order": "none"}, "notes_on_the_results": {"notes": ["Charges from +2 to 0 were calculated, in a supercell of 112 atoms whose images lie 10.3 Å apart. There, at one mean-value k-point, away from Γ, VASP relaxed six defect structures with PBEsol, and then, with r²SCAN, the best at each charge that the defect held. A relaxation stops, often at its first step in the second functional, once it is predicted to gain under 4 meV more in the first or 8 meV in the second, and that gain is counted. One that runs out of steps may have up to 50 meV left. The size correction (after Kumagai and Oba) uses a static permittivity of 6.6 to 9.0 by axis. Of three sites it is on the one that is lowest at a charge of +2, by 0.29 and 0.86 eV in PBEsol. Its other charges were started only there, and on another site its levels may differ.", "VASP then ran HSE06 on three of the defect's structures and on the perfect cell, with the atoms held. Those are the states that were stable in r²SCAN or might become so, and the hybrid hasn't tested any other charge. The valence-band top is the perfect cell's highest level, moved by r²SCAN's step from its k-point to the true top, and the gap of 4.4 eV is HSE06's by our DFT code.", "As the Fermi level rises through the gap, the defect's charge seems to go from +2 to +1, then 0. (+2/+1) lies 1.16 eV above the valence-band top and 3.25 eV below the conduction-band bottom. (+1/0) lies 2.62 eV above the valence-band top and 1.79 eV below the conduction-band bottom. No negative state was found to be stable in the gap.", "At a charge of +2, with four unpaired electrons and 87% of the atoms' spin on two Co, its nearest B (at first 1.53 Å away) moves about 0.35 Å outwards. At a charge of +1, with one unpaired electron and 83% of the atoms' spin on two Co, its nearest B (at first 1.53 Å away) moves about 0.4 Å outwards. At a charge of 0, its nearest B (at first 1.53 Å away) moves about 0.25 Å outwards.", "Where a closed shell's last filled and first empty orbitals lay close in energy and were at least partly localised, our DFT code relaxed it in r²SCAN both without spin and as a triplet. For the charge of +2, where they lay 0.25 eV apart, the triplet was then relaxed in VASP too, and there it lies 0.17 eV lower than the closed shell, and so takes its place. The same test on that triplet gave a quintet, which lies 0.18 eV higher than the triplet. Our DFT code then ran HSE06 on both spins, each held at its own structure in r²SCAN. The higher spin's energy is VASP's for the closed shell plus our DFT code's difference, and its atoms' spins are our DFT code's, by Hirshfeld's partition. In HSE06 the triplet at +2 is 0.43 eV lower than the closed shell. In HSE06 the quintet at +2 is 0.47 eV lower than the closed shell, and takes its place. No state with opposed spins and no net moment was sought.", "At a charge of +2, HSE06 leaves a force of 0.8 eV/Å, net of any in the perfect cell, on an atom, so that state might gain up to some tenths of an eV by relaxing.", "No run was made at a negative charge, since the search stops where PBEsol shows no level of the defect's own for more electrons, so such a state isn't ruled out.", "Each charge's spin was chosen at a k-point that splits degenerate levels, and in PBEsol unless another came close there or a triplet was run as above, so a higher one may be the true one. The host's Co may turn high-spin beside a defect, which wasn't sought, so lower states may have been missed.", "The study in r²SCAN has these doubts, which the hybrid hasn't tested. A separate search, for the crystal's doping limits, found this defect lower, with a formation energy at the valence-band top of −1.01 eV at a charge of +2, though perhaps on another site. So a stable charge or a level may be missing or wrong here."]}, "run_times": {"this_property": ["Our DFT code, r²SCAN single point (28 atoms, 40 k-points): 10 s on 4 vCPUs (Intel Xeon).", "Our DFT code, HSE06 single point with band energies (28 atoms, 48 k-points, bands at 2 k-points): 2.0 min on 16 vCPUs (Intel Xeon).", "Our DFT code, r²SCAN single point with band energies (28 atoms, 105 k-points, bands at 4 k-points): 15 s on 4 vCPUs (Intel Xeon).", "Our DFT code, r²SCAN DFPT Γ-point phonons, permittivity and Born charges with their ground state (28 atoms, 60 k-points, further k-points of its own for the field's response): 1.7 min on 16 vCPUs (Intel Xeon).", "pydefect, finite-size charge corrections, 14 runs: 2 to 4 s each on 4 vCPUs, summing to 37 s.", "Our DFT code, r²SCAN relaxation of a supercell's atoms, to compare its spins, 4 runs (111 atoms, 1 k-point): from 2.1 min (2 steps) to 17 min (spin-polarised, 4 steps) on 4 vCPUs (Intel Xeon), summing to 35 min.", "Our DFT code, HSE06 single point of a supercell, to compare its spins, 3 runs (111 atoms, 1 k-point): from 12 min to 24 min (spin-polarised) on 4 vCPUs (Intel Xeon), summing to 51 min.", "Its runs, timed or not, include those on the perfect crystal, and the semilocal search for the defect's structures."]}}